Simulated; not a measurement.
{"formula": "Fr2CuAmCl6", "space_group": "Fm-3m", "property": "magnetic ground state among collinear orders", "method": {"name": "r²SCAN+rVV10", "program": "dft", "known_error": "On compounds of Ce, Yb and the actinides in our tests, it told rightly whether a magnet has a net moment or is an antiferromagnet in 29 of 41, and gave moments to 30 of 43 that have no magnetic order."}, "notes": ["The moments are spins alone, and a site's is that within a sphere whose radius is about 0.4 of its atom's shortest bond.", "The values with spin–orbit coupling rest on a further run, with no atom moved and the spins started along c. All the others leave it out.", "The polarisation is averaged over about 0.1 eV.", "Nearly all the compounds of Am and Fr from which the hull is built are copies of like elements' compounds, so a missing competing phase is likelier than usual.", "r²SCAN binds monovalent Cu in halides too weakly against divalent Cu and the metal, by 0.3 to 0.5 eV for each Cu atom in our tests against measurement. So it makes the real CuCl, CuBr and CuI unstable, and halides with less Cu too stable.", "A partly filled 5f shell has several states in r²SCAN, and a calculation can end in one that is up to 0.1 eV per atom above the lowest, with another gap and another ranking of the magnetic orders. In our tests, r²SCAN's volumes for metals with moments on americium ran from 4 to 15% too large. In our tests against measurement, r²SCAN bound trivalent americium too weakly, by about 0.8 eV for each Am atom, and tetravalent by 0.4. So it can make americium divalent where it really isn't.", "The moments on americium are the spins alone, without the orbital moment. In trivalent americium, the usual kind, the orbital moment cancels the spin, so americium may really have no moment.", "Without a U, r²SCAN+rVV10 can turn an insulating oxide or halide with moments into a metal.", "r²SCAN+rVV10 can give a metal moments that are too large, or that the real one lacks, and can choose the wrong order."], "caution": "Some of these results are doubtful; see the notes after them.", "values": {"magnetic_order": "ferromagnetic", "kind_of_order_is_decided_in_this_method": true, "net_moment_μB_per_formula_unit": 6.0, "magnetisation_T": 0.24, "site_moments_μB": {"Cu": -0.21, "Am": 5.95}, "spin_polarisation_at_fermi_level_percent": 100, "whole_band_gap_of_the_insulating_spin_eV": 3.76, "with_spin_orbit": {"sizes_of_spin_moments_μB": {"Cu": 0.18, "Am": 5.74}, "net_spin_moment_μB_per_formula_unit": 5.84}, "without_it_on_the_same_k_points": {"sizes_of_spin_moments_μB": {"Cu": 0.21, "Am": 5.96}, "net_spin_moment_μB_per_formula_unit": 6.0}, "list_of_orders": [{"order": "parallel spins", "energy_meV_per_magnetic_atom": 0}, {"order": "spins opposed in 2/3 of the Am–Am pairs at 7.39 Å", "energy_meV_per_magnetic_atom": 13.9}, {"order": "spins opposed in 1/3 of the Am–Am pairs at 7.39 Å", "energy_meV_per_magnetic_atom": 25}, {"order": "spins opposed in all of the Am–Am pairs at 7.39 Å", "energy_meV_per_magnetic_atom": 86}]}, "structure": {"cell": {"a": 10.482}, "sites": [["Fr", "8c", 0.25, 0.25, 0.25], ["Cu", "4a", 0, 0, 0], ["Am", "4b", 0.5, 0.5, 0.5], ["Cl", "24e", 0.2395, 0, 0]], "relaxed_in": "r²SCAN+rVV10", "starting_structure": "a guess, made by putting other elements into another crystal's structure, with its cell estimated from like compounds, by learned potentials and a fit to DFT's volumes"}, "ground_state": {"method": "r²SCAN+rVV10", "program": "dft", "energy_above_hull_meV_per_atom": 1}, "notes_on_the_results": {"notes": ["By their coarse meshes of k-points, the list's energies can be several meV off.", "One compound that might be among its lowest competing phases, Fr₃Am₅Cl₁₈ (structure by analogy, space group P-6, with 26 atoms in its primitive cell), went uncalculated, so the energy above the hull may be too low.", "The pairs that Cl bridges at over 140° are Am–Cl–Cu at 5.24 Å (180°), all opposed.", "This is the lowest state found from 12 collinear starts. The list's distances and energies, per Am, are from rougher runs with fewer k-points, on one structure close to the final one. With the two compared states relaxed and with the full k-points, the best other state lies 6.2 meV per Am higher.", "The best other state has relaxed into a structure that differs from the ground state's by a strain of up to 3.1% and shifts of up to 0.07 Å. A start with parallel spins that is relaxed from there reaches no clearly lower form.", "A distortion to a lower symmetry strains the crystal by up to 0.6% and shifts atoms by up to 0.02 Å, which is averaged out in the structure that is given.", "It is a half-metal, with its gap in the minority spin. DFT can miss strong correlation in the 5f bands of americium, so the real states at the Fermi level may be quite different."]}}